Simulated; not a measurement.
{"material": "amorphous Hf₅₀Lu₃₈Al₁₂ oxynitride with 50% N", "nominal_atomic_percent": {"Al": 5.0, "Hf": 20.83, "Lu": 15.83, "N": 29.17, "O": 29.17}, "how_its_cells_were_made": "The learned potential PET-MAD-S 1.6 cooled 6 melts of about 99 atoms (starting temperature 4400 to 4500 K) at 97 to 300 K/ps, with its pressure corrected to DFT's, to 45% of their starting temperature, and then to 300 K in a few ps. VASP, in r²SCAN+rVV10 without spin, then relaxed each glass's atoms and volume at 0 K. Springs kept the hot anions from pairing. So fast a quench leaves more disorder than a real glass has, and the composition may really crystallise or unmix.", "cell": "Number 2 of 6. One cell's values scatter about the glass's.", "atoms_in_the_cell": {"Al": 5, "Hf": 20, "Lu": 16, "N": 29, "O": 28}, "structure": {"method": "A learned potential's quench, last relaxed in r²SCAN+rVV10 by our DFT code.", "cubic_cell_side_angstrom": 10.978, "positions_angstrom": {"Al": [[4.1, 8.97, 1.02], [2.73, 10.17, 4.35], [6.41, 2.24, 4.97], [6.52, 4.98, 9.32], [0.86, 4.97, 10.24]], "Hf": [[0.96, 3.08, 1.5], [6.62, 0.09, 0.16], [0.76, 9.79, 7.37], [3.17, 7.76, 7.35], [6.39, 8.4, 9.03], [8.94, 10.39, 8.34], [3.35, 4.63, 4.66], [6.75, 10.14, 3.27], [4.04, 6.28, 10.82], [5.29, 9.88, 6.02], [1.8, 5.96, 2.07], [6.31, 4.79, 2.7], [0.48, 3.26, 4.62], [8.99, 2.65, 10.32], [6.85, 7.45, 0.91], [9.82, 10.64, 0.19], [4.35, 1.57, 3.07], [0.46, 5.44, 7.07], [1.83, 0.11, 1.24], [3.01, 1.77, 6.43]], "Lu": [[9.37, 5.64, 3.79], [3.7, 4.62, 8.1], [0.79, 2.17, 8.94], [5.83, 6.29, 6.12], [9.66, 8.3, 2.13], [5.97, 2.29, 8.27], [8.24, 4.3, 6.98], [9.36, 7.23, 9.5], [8.98, 1.85, 2.7], [4.38, 7.53, 3.39], [8.53, 8.11, 5.93], [0.94, 7.72, 4.64], [1.41, 8.48, 10.34], [3.41, 0.17, 9.07], [10.14, 10.48, 4.53], [3.95, 2.89, 0.18]], "N": [[2.98, 7.46, 1.31], [1.86, 4.13, 3.26], [2.07, 3.6, 6.03], [10.78, 3.55, 10.71], [0.31, 9.53, 1.08], [7.68, 3.52, 9.13], [5.08, 8.21, 10.56], [8.69, 10.54, 2.88], [7.24, 6.6, 9.91], [5.65, 8.79, 2.12], [9.82, 1.1, 9.31], [10.31, 4.58, 5.6], [2.69, 1.85, 1.89], [5.21, 5.62, 4.13], [10.57, 9.43, 9.23], [5.95, 4.72, 7.5], [9.67, 10.15, 6.55], [3.74, 8.91, 5.19], [5.88, 0.5, 4.53], [2.27, 4.65, 0.47], [4.86, 4.53, 10.03], [9.83, 8.08, 4.29], [7.9, 6.26, 2.27], [5.3, 8.19, 7.35], [1.04, 7.4, 6.75], [8.24, 9.12, 0.31], [1.61, 0.73, 7.44], [2.41, 9.26, 8.44], [8.16, 1.27, 0.62]], "O": [[1.35, 4.39, 8.61], [3.06, 10.03, 0.02], [0.29, 6.63, 10.43], [10.94, 1.21, 1.38], [5.2, 1.24, 10.19], [2.09, 1.39, 10.36], [3.0, 10.07, 2.62], [5.08, 3.22, 2.04], [4.66, 2.9, 4.83], [1.14, 9.81, 5.0], [0.02, 6.59, 2.58], [5.63, 0.46, 1.87], [7.38, 3.15, 3.71], [6.9, 10.48, 9.05], [9.75, 5.67, 8.07], [7.92, 6.05, 5.62], [2.97, 0.89, 4.61], [3.04, 6.57, 9.02], [2.57, 6.5, 3.91], [10.3, 3.65, 2.77], [3.73, 2.51, 8.25], [4.65, 0.44, 7.19], [8.25, 8.38, 8.07], [10.45, 1.56, 4.38], [3.59, 5.92, 6.35], [7.23, 2.37, 6.49], [5.37, 5.99, 1.38], [6.79, 8.88, 4.96]]}}, "density": {"method": "The volume that VASP's r²SCAN+rVV10 gave after the learned potential's quench.", "known_error": "It was 4% from the measured density (root mean square) in 45 oxide glasses and dense films.", "g_per_cm3": 9.23}, "thermal_conductivity": {"method": "Calculated by the harmonic theory of Allen and Feldman, in r²SCAN+rVV10 without spin, by our plane-wave PAW DFT code. That relaxed the cell's atoms again at its volume, to 0.003 eV/Å, and found its force constants by perturbation theory, at 500 eV and Γ. They were interpolated to 4×4×4 wavevectors, with the long-ranged forces of the Born charges. A mode's diffusivity sums its couplings to the others by the heat flux, and we gave that sum's delta function a Gaussian's standard deviation of 1.1 meV, which is four spacings of the lower half of the modes. The modes have Bose–Einstein statistics, and the structure is frozen at every temperature. Anharmonicity, the long free paths of sound waves, any electrons' heat and a film's interfaces are left out.", "known_error": "It usually reads low, and it failed its check on films. For about 55 bulk oxide glasses at room temperature, it gave a median 0.8 of the measured value, and 0.65 to 1.1 for eight in ten. About a quarter of those were measured as diffusivities, which we multiplied by our own heat capacities. For 19 oxide and nitride films the median was 0.8 too, but that range was 0.5 to 1.6, and it predicted the changes between one laboratory's films no better than assuming none. In–Zn and In–Ga–Zn oxides read 0.45 to 0.75, and no oxide of Hf or Zr could be checked. Other temperatures are nearly unchecked, and the cold values can be much lower still, as Si₃N₄'s was at 100 K.", "cautions": ["Some of these results are doubtful; see the notes after them."], "at_300_k_w_per_m_k": 0.695, "along_x_y_and_z_at_300_k_w_per_m_k": [0.658, 0.699, 0.727], "by_temperature_w_per_m_k": {"100 K": 0.368, "150 K": 0.486, "200 K": 0.577, "250 K": 0.645, "300 K": 0.695, "400 K": 0.757, "500 K": 0.793, "600 K": 0.814}, "notes_on_the_results": {"cautions": ["In this cell, some interpolated modes away from Γ are imaginary, and are left out."]}}, "dielectric_response": {"method": "Perturbation theory in r²SCAN+rVV10 by our DFT code, on a shifted 2×2×2 mesh, with the ions' part from the harmonic modes at Γ. One soft mode can dominate that part in a cell.", "known_error": "These weren't themselves checked against measurements. In 356 oxide cells both constants were a median 2% above those of a method in VASP, whose static constant erred by about 25% against measured oxides. That one was 1.6 to 1.8 times too high for five of nine films with much La or Zr, and only 0.4 to 0.6 of the four highest measured constants, those of Nb₂O₅, SrTa₂O₆, LaLuO₃ and a bismuth borate.", "electronic_dielectric_constant": 5.48, "static_dielectric_constant": 21.1, "mean_born_charges_e": {"Al": 2.83, "Hf": 4.49, "Lu": 3.62, "N": -3.1, "O": -2.57}}, "notes_on_the_results": {"remarks": ["1 of the 6 melts showed Bragg peaks at first, and ended amorphous only when cooled again, faster."]}, "run_times": ["r²SCAN+rVV10 relaxation, perturbation theory with a field and Allen–Feldman sums in our DFT code (98 atoms): 849 s on 16 vCPUs (AMD EPYC)."]}